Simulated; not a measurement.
{"formula": "BaAu2SiSe3S", "space_group": "P1", "property": "orbital make-up of the electronic states", "method": {"name": "r²SCAN+rVV10, with Löwdin's projections of the states", "program": "our DFT code", "known_error": "In our tests on 61 crystals, our DFT code and VASP agreed within 0.05 eV on a centre and 1 point on a share nine times in ten, but another choice of orbitals often changes a share by 10 to 60% of itself, and typically moves a centre by 0.1 eV, or by 0.3 for an early metal's d and 0.7 for a metal's p."}, "notes": ["Our DFT code projects the states on free atoms' orbitals, made orthogonal by Löwdin's method, and our own script averages over energy, so counts and shares are approximate.", "A shell's centre is the mean energy of the middle 80% of its filled states, over all its element's atoms, and its marks are the means around their 10% and 90% points. Its count includes its share of the bonds, so a formally empty shell has one too.", "Energies are from the valence-band top, and states are counted down to −12 eV, or −17 for Ba 5p, Si 3p, Se 4p and S 3p. A shell may have gaps between its marks, so its centre is a mean and needn't be a level. Weight in a distant band can pull a mark far out, and the centre too.", "The shares of the highest filled and the lowest empty state are means over any states that are degenerate with them. Those within 0.3 eV can differ, since a flatter band nearby can outweigh that state.", "The empty d shell of Ba is projected on for the shares, and not for the counts.", "The d shell of Ba is wide enough to take in part of the neighbours' states, so its weight in the filled states can be too high.", "These states are calculated without spin–orbit coupling, which would split Au 5d, Ba 5p and Se 4p."], "caution": "Some of these results are doubtful; see the notes after them.", "structure": {"cell": {"a": 6.518, "b": 6.527, "c": 6.517, "alpha": 74.21, "beta": 60.23, "gamma": 60.78}, "sites": [["Ba", "1a", 0, 0, 0], ["Au", "1a", 0.1731, 0.3166, 0.3244], ["Au", "1a", 0.8344, 0.6671, 0.6837], ["Si", "1a", 0.4877, 0.5002, 0.5113], ["Se", "1a", 0.4648, 0.5118, 0.1677], ["Se", "1a", 0.5375, 0.8301, 0.4942], ["Se", "1a", 0.8411, 0.1634, 0.5232], ["S", "1a", 0.1521, 0.4924, 0.8264]], "relaxed_in": "r²SCAN+rVV10", "starting_structure": "a calculated one from the Open Quantum Materials Database"}, "values": {"filled_shells": {"Ba 5p": {"electrons_per_atom": 6.0, "centre_eV": -13.63, "lower_mark_eV": -14.2, "upper_mark_eV": -13.2}, "Au 5d": {"electrons_per_atom": 9.6, "centre_eV": -3.7, "lower_mark_eV": -5.4, "upper_mark_eV": -2.0}, "Si 3p": {"electrons_per_atom": 2.3, "centre_eV": null, "lower_mark_eV": null, "upper_mark_eV": -2.9}, "Se 4p": {"electrons_per_atom": 4.7, "centre_eV": -3.49, "lower_mark_eV": -6.4, "upper_mark_eV": -1.5}, "S 3p": {"electrons_per_atom": 4.8, "centre_eV": -3.88, "lower_mark_eV": -6.8, "upper_mark_eV": -1.7}}, "shares_within_0.3_eV_of_the_valence_band_top_percent": {"Se 4p": 33, "Au 5d": 27, "S 3p": 8, "Si 3p": 2, "Ba 5d": 1, "the rest": 29}, "shares_within_0.3_eV_of_the_conduction_band_bottom_percent": {"Ba 5d": 31, "Se 4p": 9, "Au 5d": 6, "S 3p": 2, "the rest": 51}, "shares_of_the_highest_filled_state_percent": {"Se 4p": 32, "Au 5d": 26, "S 3p": 8, "Si 3p": 1, "the rest": 33}, "shares_of_the_lowest_empty_state_percent": {"Ba 5d": 31, "Se 4p": 7, "Au 5d": 6, "S 3p": 2, "the rest": 54}}, "ground_state": {"method": "r²SCAN+rVV10", "program": "our DFT code", "energy_above_hull_meV_per_atom": 46, "magnetic_order": "none"}, "notes_on_the_results": {"notes": ["Part of Si 3p lies far down, among the s bands, which pull its lower mark down to −14.1 eV, and can pull its centre too, which comes out at −7.22 eV, so neither is given as a value.", "The highest energy at which Ba 5p holds most of the states is −12.99 eV, and the next band begins 4.50 eV above that.", "The rest of the states lies in shells that aren't named, such as most elements' outer s, or in no orbital, as between the atoms. At the conduction-band bottom it is so large that the named shells are a poor description. Most metals' empty p shells aren't projected on, so their neighbours' counts and shares take in part of that weight.", "The remaining notes are on the crystal's structure and ground state.", "At its size, the gap in r²SCAN+rVV10 is typically 20 to 40% too narrow, by our tests, and can be under half the real one."]}, "run_times": {"this_property": ["Our DFT code, r²SCAN+rVV10 single point with density of states, 2 runs (8 atoms, 150 k-points, 1,100-point k-mesh for the density of states): 74 to 88 s each on 16 vCPUs (AMD EPYC).", "Of these, the runs added for the analysis of the shells (methods run: r²SCAN+rVV10) used 23 vCPU-minutes.", "Of these, the runs added for the analysis of the band edges (methods run: r²SCAN+rVV10) used 20 vCPU-minutes.", "A calculation may also rest on runs that weren't added for it."]}}